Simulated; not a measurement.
{"material": "amorphous SiO₂/largely crystalline HfO₂ with an oxide layer of 75% Mo and 25% In", "family": "dipole layers between amorphous silica and largely crystalline hafnia", "design": {"dopant": "Mo", "codopant": "In", "share": 25}, "added_cations_1e14_per_cm2": {"In": 1.81, "Mo": 5.44}, "method": "Learned potentials made this structure. NEP89 quenched the two films, and PET-MAD relaxed them, and then, with every mass set to 25 u, melted the middle of the stack at 5000 K, held it at 3200 K for 4.5 ps, cooled it to 1400 K in 9 ps and then to 100 K, and relaxed it. r²SCAN at 500 eV (PAW, Γ point, dipole correction) then relaxed it for up to 12 steps, towards 0.12 eV/Å. Atoms tagged 0 stayed where the potentials put them, and those tagged 2 moved as one body. The undoped stacks' and crystalline oxides' values were calculated beforehand in the DFT code, with the same PAW files. A threshold shift is the vacuum step of a blank, which is the same stack with a layer of HfO₂, less this stack's.", "check_against_measurements": "This method missed its check: for six elements, differences between mean shifts were 0.32 V off, where 0.25 was allowed and predicting no change gives 0.44. That supports a large change's direction, and not its size. The other quantities are unchecked. No measured shift was compared for In. No measured shift was compared for Mo.", "limits": "There is no silicon channel, gate metal or fixed charge, and the layer was put at the interface by hand. The potentials have no explicit long-range electrostatics. PET-MAD's energies favour large dipoles more than r²SCAN's do, so it probably exaggerates differences between layers. The slab's free faces can set its gap. The melt's height is fixed by an assumed volume for each oxide, which the added thickness mostly repeats.", "note": "This is one small glass. Its step scatters from glass to glass by 0.6 to 1.2 V, depending on the layer, so only the mean of many is a prediction. A state's shares are as the DFT code divides it among the atoms, and another division would give other shares.", "zero_of_the_shifts": "The blank only adds HfO₂ to HfO₂, which should shift nothing, yet its vacuum step lies 0.26 ± 0.05 V from that of the stack with no layer, for an unknown cause. So the zero of these shifts is unsure by about that much, and those from the blank were mostly more negative than the measured ones.", "threshold_shift_of_all_cells_V": {"mean": -0.289, "standard_error": 0.073, "cells": 125, "mean_from_the_stack_with_no_layer": -0.028}, "r2SCAN": {"vacuum_step_hafnia_less_silica_eV": -1.769, "slab_gap_eV": 1.526, "highest_filled_state_shares": {"O": 0.96, "Si": 0.02, "Hf": 0.0, "In": 0.02, "Mo": 0.0}, "lowest_empty_state_shares": {"O": 0.39, "Si": 0.0, "Hf": 0.02, "In": 0.02, "Mo": 0.56}, "threshold_shift_V": 0.143, "largest_force_left_eV_per_angstrom": 0.084, "dopants": {"In": {"effective_coordination_number": 4.49, "oxygen_bond_angstrom": 2.107, "share_of_its_oxygens_on_Si": 0.22, "share_of_its_oxygens_on_Hf": 0.0}, "Mo": {"effective_coordination_number": 4.06, "oxygen_bond_angstrom": 1.791, "share_of_its_oxygens_on_Si": 0.0, "share_of_its_oxygens_on_Hf": 0.46}}, "Si_O_Si_bridges": 48, "oxygens_on_one_Si": 1, "O_O_bonds": 0}, "structure_from_the_learned_potentials": {"cell_angstrom": [10.5, 10.5, 31.0], "elements": "O O O Si O Si Si Si O O O O O O Si O Si Si O O O O O O Si O Si O O Si Si Si O Si O O O Si Si O O O O O O O O Si O O O Si O Si O O O O O O Si O Si O Si O Si O Si O Si O O O O O O O Hf O O O O O O Hf Hf Hf O Hf O Hf O O Hf O O O O O O O O O O Hf O O Hf O O O O Hf O Hf Hf O O O O Hf O Hf O O Hf O O O Hf Hf O O Hf Hf Hf Hf O Hf Hf O O Hf O In Mo O O O O O Mo O O O Mo O O O O Mo Mo O O O Mo O O In O O O", "tags": "10100011111111100111100011000101010111110011101110101110000000100111000011211211212212221111122212121121122211221111222221211221111121222221222111111111111111111111111111111", "positions_angstrom": [[5.598, 7.831, 11.732], [4.009, 0.845, 6.093], [10.169, 9.132, 12.602], [4.506, 9.771, 6.208], [3.148, 3.468, 6.56], [2.521, 4.906, 7.156], [3.265, 4.981, 10.113], [9.013, 2.969, 9.601], [5.171, 10.233, 12.658], [9.782, 5.726, 11.335], [9.116, 2.597, 12.824], [1.06, 8.267, 10.509], [1.905, 5.605, 10.699], [8.151, 7.437, 12.708], [5.113, 1.347, 12.583], [4.399, 2.02, 8.453], [7.486, 9.611, 6.399], [3.876, 2.012, 10.003], [3.455, 1.382, 13.074], [2.816, 0.836, 10.514], [7.566, 9.81, 12.052], [7.993, 0.663, 6.258], [10.472, 0.589, 6.642], [8.596, 8.468, 5.985], [6.055, 9.369, 11.636], [7.335, 6.095, 10.794], [9.773, 7.464, 6.541], [3.448, 8.718, 5.496], [9.188, 4.302, 8.67], [2.306, 0.715, 12.039], [3.411, 1.947, 7.155], [8.35, 5.831, 12.224], [0.634, 7.739, 5.651], [0.067, 2.795, 12.123], [2.069, 1.305, 7.813], [2.186, 9.639, 12.575], [8.672, 6.147, 19.832], [8.742, 8.723, 11.944], [0.803, 5.597, 11.903], [7.755, 2.891, 10.633], [2.666, 6.396, 6.448], [0.243, 10.16, 9.038], [9.0, 8.558, 10.339], [3.136, 3.388, 10.378], [0.956, 1.466, 12.435], [9.349, 5.873, 6.468], [5.804, 9.865, 10.111], [1.074, 8.458, 12.131], [1.248, 6.968, 12.753], [8.902, 1.745, 8.536], [5.089, 1.872, 11.047], [9.834, 4.478, 7.181], [4.627, 5.589, 10.738], [7.632, 3.029, 12.275], [10.356, 2.828, 10.509], [1.863, 9.152, 7.337], [10.144, 7.732, 8.117], [6.03, 9.548, 5.626], [9.42, 3.087, 6.376], [0.948, 4.583, 7.33], [9.185, 1.55, 6.936], [3.348, 5.159, 8.514], [5.856, 6.656, 10.595], [7.209, 9.273, 7.962], [2.166, 7.961, 6.222], [6.47, 2.119, 13.043], [10.351, 8.636, 9.458], [7.313, 4.551, 12.623], [1.078, 0.036, 7.698], [4.611, 9.432, 7.805], [5.838, 8.989, 8.76], [5.655, 7.423, 9.148], [7.054, 1.665, 17.577], [9.21, 5.527, 13.739], [1.741, 4.284, 25.451], [7.946, 5.163, 16.892], [1.272, 9.584, 15.846], [4.18, 0.775, 25.501], [10.049, 0.569, 19.804], [1.446, 1.057, 18.452], [1.776, 2.538, 23.495], [8.43, 1.02, 21.059], [1.74, 0.784, 25.448], [6.993, 7.779, 25.452], [0.652, 0.728, 21.766], [5.618, 4.279, 23.978], [0.369, 4.281, 23.976], [8.286, 6.028, 25.076], [0.616, 4.35, 21.786], [7.199, 2.565, 21.413], [0.732, 9.445, 19.946], [2.065, 5.979, 21.422], [4.008, 8.746, 15.354], [4.183, 4.277, 25.502], [5.617, 0.777, 23.979], [9.43, 0.78, 25.504], [3.453, 9.534, 19.856], [1.778, 9.529, 23.494], [5.941, 9.591, 19.891], [9.433, 4.279, 25.501], [8.204, 3.444, 19.014], [0.666, 7.716, 21.838], [9.749, 2.532, 23.686], [6.319, 9.763, 16.679], [8.386, 4.228, 21.505], [8.284, 9.527, 25.077], [9.754, 9.532, 23.688], [4.501, 2.527, 23.688], [7.342, 9.576, 21.349], [3.175, 4.264, 21.621], [7.028, 6.03, 23.492], [9.752, 6.03, 23.682], [3.218, 7.647, 21.457], [4.64, 4.261, 20.17], [5.925, 7.866, 21.798], [9.821, 4.418, 20.027], [8.283, 2.529, 25.079], [4.502, 9.526, 23.686], [7.029, 9.524, 23.495], [6.992, 4.281, 25.448], [1.742, 7.778, 25.445], [4.62, 0.734, 20.168], [1.779, 6.026, 23.489], [9.874, 7.793, 20.196], [8.427, 7.801, 21.697], [4.503, 6.027, 23.686], [0.367, 0.783, 23.978], [5.944, 0.743, 21.864], [3.165, 0.853, 21.576], [5.871, 4.3, 21.855], [2.09, 9.518, 21.389], [1.848, 2.521, 21.357], [9.434, 7.778, 25.498], [10.414, 7.954, 18.01], [0.37, 7.778, 23.973], [5.621, 7.777, 23.979], [3.034, 6.026, 25.074], [3.032, 2.529, 25.077], [4.182, 7.776, 25.502], [7.269, 6.078, 21.378], [3.034, 9.526, 25.076], [7.026, 2.528, 23.496], [6.99, 0.778, 25.448], [4.729, 7.9, 20.073], [2.464, 1.675, 15.996], [3.081, 0.021, 14.921], [7.154, 3.713, 17.53], [6.92, 3.136, 15.667], [2.727, 3.866, 17.467], [7.994, 0.582, 14.995], [0.773, 6.06, 19.817], [9.082, 8.412, 15.691], [10.278, 9.182, 16.761], [3.173, 2.65, 19.701], [3.175, 5.715, 19.465], [4.224, 1.014, 18.013], [1.792, 5.329, 18.107], [1.927, 6.494, 16.911], [0.901, 4.116, 12.602], [5.567, 4.195, 18.064], [0.215, 2.556, 20.037], [5.389, 8.329, 16.405], [2.739, 1.944, 17.742], [9.699, 0.106, 17.656], [5.072, 0.963, 15.068], [4.821, 7.714, 17.971], [6.698, 1.288, 15.8], [0.181, 4.554, 18.009], [6.382, 7.13, 15.572], [8.347, 6.478, 15.205], [5.735, 2.502, 20.041], [5.738, 6.047, 20.031], [8.727, 9.424, 19.831]]}, "structure_after_r2SCAN": {"cell_angstrom": [10.5, 10.5, 31.0], "elements": "O O O Si O Si Si Si O O O O O O Si O Si Si O O O O O O Si O Si O O Si Si Si O Si O O O Si Si O O O O O O O O Si O O O Si O Si O O O O O O Si O Si O Si O Si O Si O Si O O O O O O O Hf O O O O O O Hf Hf Hf O Hf O Hf O O Hf O O O O O O O O O O Hf O O Hf O O O O Hf O Hf Hf O O O O Hf O Hf O O Hf O O O Hf Hf O O Hf Hf Hf Hf O Hf Hf O O Hf O In Mo O O O O O Mo O O O Mo O O O O Mo Mo O O O Mo O O In O O O", "tags": "10100011111111100111100011000101010111110011101110101110000000100111000011211211212212221111122212121121122211221111222221211221111121222221222111111111111111111111111111111", "positions_angstrom": [[5.662, 7.846, 11.737], [4.009, 0.845, 6.093], [10.25, 9.177, 12.561], [4.506, 9.771, 6.208], [3.148, 3.468, 6.56], [2.521, 4.906, 7.156], [3.32, 4.998, 10.115], [9.061, 2.967, 9.586], [5.262, 10.277, 12.657], [9.866, 5.757, 11.221], [9.224, 2.632, 12.792], [1.103, 8.265, 10.469], [1.989, 5.65, 10.716], [8.257, 7.462, 12.715], [5.226, 1.396, 12.563], [4.399, 2.02, 8.453], [7.486, 9.611, 6.399], [3.938, 2.041, 10.008], [3.561, 1.414, 13.053], [2.904, 0.85, 10.506], [7.622, 9.826, 12.052], [7.993, 0.663, 6.258], [10.472, 0.589, 6.642], [8.596, 8.468, 5.985], [6.113, 9.383, 11.625], [7.398, 6.146, 10.781], [9.773, 7.464, 6.541], [3.448, 8.718, 5.496], [9.188, 4.302, 8.67], [2.394, 0.724, 12.024], [3.411, 1.947, 7.155], [8.468, 5.869, 12.152], [0.634, 7.739, 5.651], [0.169, 2.81, 12.075], [2.069, 1.305, 7.813], [2.277, 9.646, 12.5], [9.21, 6.384, 19.701], [8.815, 8.762, 11.931], [0.854, 5.63, 11.89], [7.817, 2.931, 10.628], [2.666, 6.396, 6.448], [0.243, 10.16, 9.038], [9.03, 8.558, 10.337], [3.202, 3.409, 10.407], [1.055, 1.488, 12.417], [9.349, 5.873, 6.468], [5.829, 9.871, 10.11], [1.149, 8.485, 12.082], [1.302, 7.007, 12.736], [8.902, 1.745, 8.536], [5.177, 1.904, 11.029], [9.834, 4.478, 7.181], [4.7, 5.583, 10.73], [7.749, 3.088, 12.257], [10.422, 2.815, 10.467], [1.863, 9.152, 7.337], [10.144, 7.732, 8.117], [6.03, 9.548, 5.626], [9.42, 3.087, 6.376], [0.948, 4.583, 7.33], [9.185, 1.55, 6.936], [3.348, 5.159, 8.514], [5.906, 6.67, 10.592], [7.209, 9.273, 7.962], [2.166, 7.961, 6.222], [6.585, 2.178, 13.014], [10.374, 8.632, 9.446], [7.453, 4.609, 12.623], [1.078, 0.036, 7.698], [4.611, 9.432, 7.805], [5.838, 8.989, 8.76], [5.655, 7.423, 9.148], [7.52, 1.865, 17.398], [9.462, 5.57, 13.599], [2.334, 4.537, 25.318], [8.504, 5.267, 16.705], [1.648, 9.709, 15.679], [4.773, 1.028, 25.368], [10.625, 0.802, 19.674], [1.999, 1.258, 18.44], [2.369, 2.79, 23.362], [9.001, 1.263, 20.949], [2.333, 1.036, 25.315], [7.586, 8.031, 25.319], [1.227, 0.961, 21.62], [6.211, 4.531, 23.845], [0.962, 4.533, 23.843], [8.879, 6.28, 24.943], [1.183, 4.608, 21.648], [7.77, 2.811, 21.27], [1.294, 9.657, 19.813], [2.618, 6.213, 21.28], [4.388, 8.862, 15.294], [4.776, 4.53, 25.369], [6.21, 1.029, 23.846], [10.024, 1.032, 25.371], [4.019, 9.794, 19.737], [2.371, 9.781, 23.361], [6.512, 9.848, 19.759], [10.026, 4.532, 25.368], [8.732, 3.622, 18.884], [1.24, 7.957, 21.709], [10.342, 2.784, 23.553], [6.717, 9.957, 16.515], [8.954, 4.47, 21.373], [8.877, 9.779, 24.944], [10.347, 9.785, 23.555], [5.094, 2.779, 23.555], [7.916, 9.836, 21.216], [3.752, 4.514, 21.515], [7.621, 6.282, 23.359], [10.345, 6.282, 23.549], [3.781, 7.879, 21.306], [5.196, 4.505, 20.04], [6.503, 8.126, 21.675], [10.356, 4.646, 19.874], [8.876, 2.781, 24.946], [5.096, 9.778, 23.553], [7.622, 9.776, 23.362], [7.585, 4.534, 25.315], [2.335, 8.03, 25.312], [5.179, 0.986, 20.045], [2.372, 6.278, 23.356], [10.43, 8.025, 20.074], [8.993, 8.045, 21.566], [5.096, 6.279, 23.552], [0.96, 1.035, 23.845], [6.516, 0.995, 21.731], [3.733, 1.11, 21.452], [6.449, 4.544, 21.717], [2.653, 9.759, 21.251], [2.415, 2.775, 21.222], [10.027, 8.03, 25.365], [10.88, 8.162, 17.886], [0.963, 8.031, 23.84], [6.214, 8.029, 23.846], [3.627, 6.279, 24.941], [3.626, 2.781, 24.944], [4.776, 8.029, 25.369], [7.829, 6.318, 21.244], [3.627, 9.778, 24.943], [7.619, 2.78, 23.362], [7.583, 1.03, 25.315], [5.3, 8.169, 19.966], [2.853, 1.811, 15.948], [3.413, 0.119, 14.868], [7.664, 3.872, 17.386], [7.208, 3.336, 15.522], [3.263, 4.063, 17.312], [8.282, 0.789, 14.807], [1.313, 6.299, 19.674], [9.434, 8.6, 15.607], [10.673, 9.364, 16.634], [3.714, 2.91, 19.582], [3.688, 5.896, 19.321], [4.753, 1.278, 17.888], [2.335, 5.538, 17.958], [2.473, 6.719, 16.779], [0.993, 4.131, 12.546], [6.125, 4.445, 17.96], [0.757, 2.807, 19.929], [5.809, 8.498, 16.294], [3.242, 2.163, 17.638], [10.193, 0.323, 17.523], [5.35, 1.108, 14.983], [5.294, 7.93, 17.892], [7.007, 1.498, 15.636], [0.71, 4.8, 17.873], [6.786, 7.267, 15.494], [8.741, 6.671, 15.041], [6.285, 2.747, 19.912], [6.273, 6.301, 19.92], [9.296, 9.673, 19.713]]}, "run_times": ["melt and quench of 2 cells with the learned potential PET-MAD, 64 runs (173 atoms): 3,303 to 6,552 s each on 4 vCPUs (AMD EPYC).", "r²SCAN relaxation, 128 runs (173 atoms): 122 to 1,024 s each on 16 vCPUs (AMD EPYC, Intel Xeon).", "HSE06 single point, 3 runs (173 atoms): 577 to 1,211 s each on 16 vCPUs (AMD EPYC, Intel Xeon)."]}